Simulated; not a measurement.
{"formula": "LaYCr2O8", "space_group": "I-4m2", "property": "magnetic ordering temperature, exchange couplings and magnons", "method": {"name": "r²SCAN+U (U = 1 eV on Cr) fit to collinear orders' energies, with a classical Monte Carlo", "program": "The DFT code and UppASD 6.0.2", "known_error": "On oxides and fluorides with a U it was mostly too low, and came within a quarter of the measured ordering temperature for 7 of 9 in our first test but only 1 of 11 in a second, where it gave 0.1 to 2 times the measured one, and it was far too high for a ferromagnetic iodide."}, "notes": ["The couplings are from the energies of collinear orders, with the relaxed crystal held. 15 runs were made, in cells of up to 24 atoms. The k-meshes have 48 to 125 points.", "The Curie–Weiss temperature is much rougher than an ordering temperature, and can have the wrong sign where couplings compete.", "A coupling's neighbours are the number of such pairs that an atom of its first site has, on average.", "With the same couplings, quantum spins S would have mean-field and Curie–Weiss temperatures (S + 1)/S times as large as these classical ones.", "With a U the couplings and magnons may still be too strong. Classical spins order too low, which can hide that in the temperature.", "An element's sites are numbered as they come in the structure.", "The remaining notes are on the crystal's structure and ground state.", "r²SCAN+U can choose the wrong magnetic order, or give one to a crystal that really has none."], "values": {"curie_temperature_K": 36, "mean_field_temperature_K": 58, "curie_weiss_temperature_K": 57, "model_keeps_the_order": true, "magnon_bandwidth_meV": 72, "spin_wave_stiffness_meV_Å2": 68, "exchange_stiffness_pJ_per_m": 0.32, "mean_spins_with_what_they_induce_μB": {"Cr1": 1.0, "Cr2": 1.0}, "chief_couplings": [{"pair": "Cr1–Cr2", "distance_Å": 3.97, "neighbours": 4, "J_meV": 3.86}, {"pair": "Cr1–Cr2", "distance_Å": 6.0, "neighbours": 4, "J_meV": 0.66}, {"pair": "Cr2–Cr2", "distance_Å": 6.05, "neighbours": 8, "J_meV": -0.71}, {"pair": "Cr2–Cr2", "distance_Å": 6.36, "neighbours": 2, "J_meV": -0.29}, {"pair": "Cr2–Cr2", "distance_Å": 7.29, "neighbours": 4, "J_meV": -0.15}]}, "structure": {"cell": {"a": 7.286, "c": 6.361}, "sites": [["La", "2a", 0, 0, 0], ["Y", "2c", 0, 0.5, 0.25], ["Cr", "2b", 0, 0, 0.5], ["Cr", "2d", 0, 0.5, 0.75], ["O", "8i", 0.1857, 0, 0.6629], ["O", "8i", 0.3257, 0, 0.0745]], "relaxed_in": "r²SCAN+U (U = 1 eV on Cr)", "starting_structure": "a calculated one from the Alexandria database"}, "ground_state": {"method": "r²SCAN+U", "program": "dft", "energy_above_hull_meV_per_atom": 24, "magnetic_order": "ferromagnetic"}, "notes_on_the_results": {"notes": ["They are fitted to E = −Σ J e·e over pairs of unit vectors, so a positive J favours parallel spins. There are 8 couplings, out to 7.3 Å, which take in those of longer bonds. Of the couplings, 3 are too small to tell from none, and taken as none. The fit misses the energies by 0.12 meV per spin, where those energies span 18 meV per spin.", "All of one atom's couplings add up to: Cr1 +18.1, Cr2 +11.2 meV.", "In the model this order is stable against every small turn, so no spiral, canting or other order lies lower.", "The magnons are from linear spin-wave theory without anisotropy. Their stiffness is the geometric mean of three principal values that run from 58 to 74 meV Å².", "The remaining notes are on the crystal's structure and ground state.", "In our tests on oxides of tetravalent or pentavalent Cr, so narrow a gap in r²SCAN with a U was typically a quarter of HSE06's. So it may be several times too narrow, though the only one that we could set against measurement was too wide."]}, "run_times": {"this_property": ["r²SCAN+U single point, 6 runs (24 atoms, spin-polarised): from 19 s (48 k-points) to 27 s (63 k-points) on 16 vCPUs (AMD EPYC), summing to 2.3 min.", "r²SCAN+U single point, 9 runs (spin-polarised): from 15 s (12 atoms, 5×5×5 k-mesh) to 85 s (24 atoms, 48 k-points) on 4 vCPUs (AMD EPYC), summing to 7.9 min.", "UppASD, classical Heisenberg Monte Carlo temperature scan with the model's ground state and spin waves (2 spins and 15 couplings per cell, supercells of some thousands of spins): 18 s on 16 vCPUs (AMD EPYC).", "Together these used 73 vCPU-minutes."]}}